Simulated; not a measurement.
{"material": "LaGa₀.₂₅Sc₀.₇₅O₃/BiScO₃ on LaGa₀.₂₅Sc₀.₇₅O₃(001)", "family": "junctions of perovskite oxides", "design": {"substrate": "LaGa0.25Sc0.75O3", "face": "001", "first": "LaGa0.25Sc0.75O3", "second": "BiScO3"}, "junction": "LaGa₀.₂₅Sc₀.₇₅O₃/BiScO₃ on LaGa₀.₂₅Sc₀.₇₅O₃(001)", "structure": "perovskite", "substrate": "LaGa₀.₂₅Sc₀.₇₅O₃", "face": "(001)", "method": {"program": "dft", "version": "0.2.0 for most permittivities and relaxations of superlattices", "settings": "PAW at 520 eV. Each layer is relaxed in r²SCAN as a strained bulk crystal. Its band edges are those of a dielectric-dependent hybrid, which is PBE0 with its share of exact exchange set once to the inverse of the layer's electronic permittivity in r²SCAN. r²SCAN adds the shifts from a finer k-mesh and from spin–orbit coupling. The potentials at the atoms of an r²SCAN superlattice line up the two layers, whose middles are held while the interfaces relax, and the barriers are the mean of its two interfaces'."}, "check_against_measurements": {"summary": "The barrier for holes was compared with five measured junctions (Schafranek et al., 2011; Treske et al., 2015; Baniecki et al., 2017; Kim et al., 2019; Hoffmann et al., 2026), which are too few for a verdict. Two of the five are photoemission values that their authors think 0.3 and 0.4 eV too small, and two more junctions were left out since laboratories disagree. Its mean error was 0.58 eV in a value, more than the measured values' mean size of 0.34 eV, and 0.43 eV in a change between two junctions, which beats predicting no change (0.73 eV) only through one of the five. Two barriers calculated as 1.1 eV were measured as 0.16 and 0.30 eV, and one calculated as −0.54 eV as 0.15 eV. HSE06, which hadn't been chosen beforehand, did better on the same five, with 0.37 eV in a value and 0.16 eV in a change. The barrier for electrons did worse than predicting no change, with a mean error of 1.2 eV on six junctions, whose values were derived from valence offsets and gaps, or from tunnelling fits that their authors call underestimates (Kim et al., 2017 and 2019; Cho et al., 2021). Alloys and the gaps are unchecked.", "properties": {"barrier for holes": {"bar": "missed, with too few cases, an error in a change of 0.43 eV, against a bar of 0.35 and 0.73 for predicting no change, and an error in a value of 0.58 eV, against a bar of 0.17", "least_change_taken_as_resolved": "0.75 eV"}}, "failed": {"barrier for electrons": "an error in a change of 0.83 eV, against a bar of 0.13 and 0.27 for predicting no change"}}, "warnings": "An alloy is one small ordered cell, the interfaces are undoped, and the atoms don't vibrate. Whether a layer could be grown, or would relax its strain, separate or take another structure, is untested. Each bulk layer keeps a centre of inversion, so a ferroelectric is calculated unpolarised. The superlattice's free planes can polarise. In five junctions with a titanate, barring their moves in the plane changed the r²SCAN line-up by up to 0.05 eV. Relaxed in the DFT code's r²SCAN, eleven alloys' lattice constants lay from 0.1% below to 0.8% above the interpolated ones, so an alloy's strains can be out by that much. Two B cations in equal amounts are in rock-salt order, whose gap may be far from a random alloy's. The layers share an AO plane at one interface and a BO₂ plane at the other, and the barriers are the mean of the two. Those planes leave no charge even where the cations' valences differ, so any electron gas is left out.", "definitions": "The barrier for electrons is the second layer's conduction edge less the first's, and that for holes is the first's valence edge less the second's. Of the four methods, the last is the result, and the only one that the check against measurements speaks of. The substrate only sets the lattice in the plane. Strain is positive under tension, against a lattice that in an alloy is interpolated linearly between calculated ones.", "barriers_from_the_first_layer_into_the_second_eV": {"r²SCAN": {"electrons": -0.849, "holes": -0.521}, "HSE06": {"electrons": -1.31, "holes": -0.789}, "dielectric-dependent hybrid": {"electrons": -1.423, "holes": -0.972}, "that hybrid with spin–orbit coupling": {"electrons": -1.954, "holes": -0.935}}, "calculated_alignment": "straddling (type I)", "layers": [{"material": "LaGa₀.₂₅Sc₀.₇₅O₃", "is_an_ordered_model_of_an_alloy": true, "strains_along_the_cell_vectors_in_the_plane_percent": [0.0, 0.0], "principal_strains_in_the_plane_percent": [0.0, 0.0], "strain_along_the_growth_percent": 0.02, "mean_bonds_A": {"Ga–O": 2.016, "Sc–O": 2.092}, "mean_B_O_B_angles_degrees": {"in the plane": 151.5, "across the plane": 150.3}, "electronic_permittivity_r2scan": 4.64, "share_of_exact_exchange": 0.216, "orbitals_of_the_edges_r2scan": {"valence": {"O 2p": 0.97, "La 5p": 0.009, "La 5d": 0.012}, "conduction": {"O 2p": 0.033, "Sc 3d": 0.555, "La 5d": 0.111, "La 4f": 0.298}}, "gap_eV": {"r²SCAN": 4.628, "HSE06": 5.992, "dielectric-dependent hybrid": 6.391, "that hybrid with spin–orbit coupling": 6.39}, "structure_before_relaxing_A": {"symbols": ["O", "O", "O", "O", "O", "O", "O", "O", "O", "O", "O", "O", "Ga", "Sc", "Sc", "Sc", "La", "La", "La", "La"], "cell": [[5.677, 0.0, 0.0], [0.0, 5.677, 0.0], [0.0, 0.0, 8.028]], "positions": [[1.277325, 1.561175, -0.200712], [4.115825, 1.277325, 0.200712], [1.561175, 4.399675, -0.200712], [4.399675, 4.115825, 0.200712], [0.283833, 0.0, 2.007], [2.554667, 2.8385, 2.007], [1.277325, 1.561175, 4.214712], [4.115825, 1.277325, 3.813288], [1.561175, 4.399675, 4.214712], [4.399675, 4.115825, 3.813288], [-0.283833, 0.0, 6.021], [3.122333, 2.8385, 6.021], [0.0, 0.0, 0.0], [2.8385, 2.8385, 0.0], [0.0, 0.0, 4.014], [2.8385, 2.8385, 4.014], [2.8385, 0.0, 2.007], [0.0, 2.8385, 2.007], [2.8385, 0.0, 6.021], [0.0, 2.8385, 6.021]]}, "structure_after_relaxing_A": {"symbols": ["O", "O", "O", "O", "O", "O", "O", "O", "O", "O", "O", "O", "Ga", "Sc", "Sc", "Sc", "La", "La", "La", "La"], "cell": [[5.677, 0.0, 0.0], [0.0, 5.677, 0.0], [0.017156, -0.01549, 8.02929]], "positions": [[1.203455, 1.575474, 7.65895], [4.102308, 1.188524, 0.379659], [1.591848, 4.472986, 7.64963], [4.490702, 4.086036, 0.37034], [0.514294, 0.128542, 1.950138], [2.325962, 2.982395, 1.999599], [1.155444, 1.685163, 4.40455], [3.99611, 1.134347, 3.611837], [1.698046, 4.527163, 4.417453], [4.538712, 3.976347, 3.62474], [5.179862, -0.144032, 6.079152], [3.368194, 2.679115, 6.029691], [-0.0, 0.0, 0.0], [2.8385, 2.8385, 0.0], [0.008578, -0.007745, 4.014645], [2.847078, 2.830755, 4.014645], [2.896204, -0.204076, 1.977484], [-0.037069, 2.614824, 1.971195], [2.797953, 0.188586, 6.051806], [0.054225, 3.046686, 6.058095]]}}, {"material": "BiScO₃", "is_an_ordered_model_of_an_alloy": false, "strains_along_the_cell_vectors_in_the_plane_percent": [-0.35, -0.35], "principal_strains_in_the_plane_percent": [-0.35, -0.35], "strain_along_the_growth_percent": 0.14, "mean_bonds_A": {"Sc–O": 2.117}, "mean_B_O_B_angles_degrees": {"in the plane": 143.5, "across the plane": 143.2}, "electronic_permittivity_r2scan": 6.05, "share_of_exact_exchange": 0.165, "orbitals_of_the_edges_r2scan": {"valence": {"O 2p": 0.788, "Sc 4s": 0.006, "Sc 3d": 0.021, "Bi 6s": 0.158, "Bi 6p": 0.023}, "conduction": {"O 2s": 0.134, "O 2p": 0.117, "Sc 3s": 0.006, "Sc 4s": 0.013, "Sc 3d": 0.21, "Bi 6p": 0.521}}, "gap_eV": {"r²SCAN": 3.258, "HSE06": 3.893, "dielectric-dependent hybrid": 3.995, "that hybrid with spin–orbit coupling": 3.501}, "structure_before_relaxing_A": {"symbols": ["O", "O", "O", "O", "O", "O", "O", "O", "O", "O", "O", "O", "Sc", "Sc", "Sc", "Sc", "Bi", "Bi", "Bi", "Bi"], "cell": [[5.677, 0.0, 0.0], [0.0, 5.677, 0.0], [0.0, 0.0, 8.074019]], "positions": [[1.277325, 1.561175, -0.201845], [4.115825, 1.277325, 0.201845], [1.561175, 4.399675, -0.201845], [4.399675, 4.115825, 0.201845], [0.283858, 0.0, 2.018505], [2.554642, 2.8385, 2.018505], [1.277325, 1.561175, 4.238854], [4.115825, 1.277325, 3.835165], [1.561175, 4.399675, 4.238854], [4.399675, 4.115825, 3.835165], [-0.283858, 0.0, 6.055514], [3.122358, 2.8385, 6.055514], [0.0, 0.0, 0.0], [2.8385, 2.8385, 0.0], [0.0, 0.0, 4.037009], [2.8385, 2.8385, 4.037009], [2.8385, 0.0, 2.018505], [0.0, 2.8385, 2.018505], [2.8385, 0.0, 6.055514], [0.0, 2.8385, 6.055514]]}, "structure_after_relaxing_A": {"symbols": ["O", "O", "O", "O", "O", "O", "O", "O", "O", "O", "O", "O", "Sc", "Sc", "Sc", "Sc", "Bi", "Bi", "Bi", "Bi"], "cell": [[5.677, 0.0, 0.0], [0.0, 5.677, 0.0], [0.0, 0.0, 8.068599]], "positions": [[1.065874, 1.750864, 7.618585], [3.904374, 1.087636, 0.450014], [1.772626, 4.589364, 7.618585], [4.611126, 3.926136, 0.450014], [0.648009, 0.172712, 2.01715], [2.190491, 3.011212, 2.01715], [1.065874, 1.750864, 4.484314], [3.904374, 1.087636, 3.584285], [1.772626, 4.589364, 4.484314], [4.611126, 3.926136, 3.584285], [5.028991, -0.172712, 6.051449], [3.486509, 2.665788, 6.051449], [-0.0, 0.0, -0.0], [2.8385, 2.8385, -0.0], [0.0, 0.0, 4.0343], [2.8385, 2.8385, 4.0343], [2.883996, -0.201562, 2.01715], [-0.045496, 2.636938, 2.01715], [2.793004, 0.201562, 6.051449], [0.045496, 3.040062, 6.051449]]}}], "superlattice": {"thicknesses_A": {"BiScO₃": 22.2, "LaGa₀.₂₅Sc₀.₇₅O₃": 26.1}, "atoms_held": [1, 3, 6, 8, 11, 14, 17, 20, 23, 26, 29, 31, 34, 36, 39, 42, 45, 48, 51, 53, 56, 59, 63, 66, 70, 73, 76, 79, 82, 85, 89, 92, 95, 98, 102, 105, 108, 111, 115, 118], "structure_before_relaxing_A": {"symbols": ["O", "O", "O", "O", "O", "O", "O", "O", "O", "O", "O", "O", "O", "O", "O", "O", "O", "O", "O", "O", "O", "O", "O", "O", "O", "O", "O", "O", "O", "O", "O", "O", "O", "Sc", "Sc", "Sc", "Sc", "Sc", "Sc", "Sc", "Sc", "Sc", "Sc", "Sc", "Bi", "Bi", "Bi", "Bi", "Bi", "Bi", "Bi", "Bi", "Bi", "Bi", "Bi", "O", "O", "O", "O", "O", "O", "O", "O", "O", "O", "O", "O", "O", "O", "O", "O", "O", "O", "O", "O", "O", "O", "O", "O", "O", "O", "O", "O", "O", "O", "O", "O", "O", "O", "O", "O", "O", "O", "O", "Ga", "Ga", "Ga", "Sc", "Sc", "Sc", "Sc", "Sc", "Sc", "Sc", "Sc", "Sc", "Sc", "La", "La", "La", "La", "La", "La", "La", "La", "La", "La", "La", "La", "La"], "cell": [[5.677, 0.0, 0.0], [0.0, 5.677, 0.0], [0.055757, -0.050342, 48.28384]], "positions": [[1.121631, 1.700521, 47.833826], [1.065874, 1.750864, 7.618585], [1.065874, 1.750864, 15.687184], [3.904374, 1.087636, 8.518613], [3.904374, 1.087636, 16.587212], [1.828383, 4.539022, 47.833826], [1.772626, 4.589364, 7.618585], [1.772626, 4.589364, 15.687184], [4.611126, 3.926136, 8.518613], [4.611126, 3.926136, 16.587212], [0.648009, 0.172712, 2.01715], [0.648009, 0.172712, 10.085749], [0.648009, 0.172712, 18.154348], [2.190491, 3.011212, 2.01715], [2.190491, 3.011212, 10.085749], [2.190491, 3.011212, 18.154348], [1.065874, 1.750864, 4.484314], [1.065874, 1.750864, 12.552913], [1.065874, 1.750864, 20.621512], [3.904374, 1.087636, 3.584285], [3.904374, 1.087636, 11.652884], [3.904374, 1.087636, 19.721483], [1.772626, 4.589364, 4.484314], [1.772626, 4.589364, 12.552913], [1.772626, 4.589364, 20.621512], [4.611126, 3.926136, 3.584285], [4.611126, 3.926136, 11.652884], [4.611126, 3.926136, 19.721483], [5.028991, 5.504288, 6.051449], [5.028991, 5.504288, 14.120048], [3.486509, 2.665788, 6.051449], [3.486509, 2.665788, 14.120048], [3.486509, 2.665788, 22.188647], [-0.0, -0.0, -0.0], [5.677, -0.0, 8.068599], [5.677, -0.0, 16.137198], [2.8385, 2.8385, 8.068599], [2.8385, 2.8385, 16.137198], [5.677, -0.0, 4.0343], [5.677, -0.0, 12.102899], [5.677, -0.0, 20.171498], [2.8385, 2.8385, 4.0343], [2.8385, 2.8385, 12.102899], [2.8385, 2.8385, 20.171498], [2.883996, 5.475438, 2.01715], [2.883996, 5.475438, 10.085749], [2.883996, 5.475438, 18.154348], [5.631504, 2.636938, 2.01715], [5.631504, 2.636938, 10.085749], [5.631504, 2.636938, 18.154348], [2.793004, 0.201562, 6.051449], [2.793004, 0.201562, 14.120048], [0.045496, 3.040062, 6.051449], [0.045496, 3.040062, 14.120048], [0.045496, 3.040062, 22.188647], [1.190588, 1.587091, 23.82563], [1.207744, 1.571602, 31.85492], [1.2249, 1.556112, 39.88421], [4.106597, 1.184652, 24.575629], [4.123753, 1.169161, 32.604919], [4.140909, 1.153671, 40.634209], [4.102308, 1.188524, 0.379659], [1.578981, 4.484604, 23.81631], [1.596137, 4.469114, 31.8456], [1.613293, 4.453624, 39.87489], [4.494991, 4.082163, 24.56631], [4.512147, 4.066673, 32.5956], [4.529303, 4.051183, 40.62489], [4.490702, 4.086036, 0.37034], [0.518583, 0.124669, 26.146108], [0.535739, 0.109179, 34.175398], [0.552895, 0.093689, 42.204688], [2.330251, 2.978522, 26.195569], [2.347407, 2.963032, 34.224859], [2.364563, 2.947543, 42.254149], [1.159733, 1.68129, 28.60052], [1.176889, 1.6658, 36.62981], [1.194045, 1.650311, 44.6591], [4.000399, 1.130475, 27.807807], [4.017555, 1.114985, 35.837097], [4.034711, 1.099495, 43.866387], [1.702335, 4.52329, 28.613423], [1.719491, 4.507801, 36.642713], [1.736647, 4.49231, 44.672003], [4.543001, 3.972474, 27.82071], [4.560157, 3.956984, 35.85], [4.577313, 3.941494, 43.87929], [5.166995, 5.544585, 22.245832], [5.184151, 5.529095, 30.275122], [5.201307, 5.513605, 38.304412], [5.218463, 5.498116, 46.333702], [3.372483, 2.675242, 30.225661], [3.389639, 2.659753, 38.254951], [3.406795, 2.644262, 46.284241], [5.681289, -0.003873, 24.19597], [5.698445, -0.019363, 32.22526], [5.715601, -0.034853, 40.25455], [2.842789, 2.834627, 24.19597], [2.859945, 2.819137, 32.22526], [2.877101, 2.803648, 40.25455], [2.8385, 2.8385, 0.0], [5.689867, -0.011618, 28.210615], [5.707023, -0.027108, 36.239905], [5.724179, -0.042598, 44.269195], [2.851367, 2.826882, 28.210615], [2.868523, 2.811392, 36.239905], [2.885679, 2.795902, 44.269195], [2.900493, 5.469052, 26.173454], [2.917649, 5.453562, 34.202744], [2.934805, 5.438071, 42.232034], [5.64422, 2.610952, 26.167165], [5.661376, 2.595462, 34.196455], [5.678532, 2.579972, 42.225745], [2.785086, 0.200203, 22.218486], [2.802242, 0.184713, 30.247776], [2.819398, 0.169223, 38.277066], [2.836554, 0.153733, 46.306356], [0.058514, 3.042813, 30.254065], [0.07567, 3.027323, 38.283355], [0.092826, 3.011833, 46.312645]]}, "structure_after_relaxing_A": {"symbols": ["O", "O", "O", "O", "O", "O", "O", "O", "O", "O", "O", "O", "O", "O", "O", "O", "O", "O", "O", "O", "O", "O", "O", "O", "O", "O", "O", "O", "O", "O", "O", "O", "O", "Sc", "Sc", "Sc", "Sc", "Sc", "Sc", "Sc", "Sc", "Sc", "Sc", "Sc", "Bi", "Bi", "Bi", "Bi", "Bi", "Bi", "Bi", "Bi", "Bi", "Bi", "Bi", "O", "O", "O", "O", "O", "O", "O", "O", "O", "O", "O", "O", "O", "O", "O", "O", "O", "O", "O", "O", "O", "O", "O", "O", "O", "O", "O", "O", "O", "O", "O", "O", "O", "O", "O", "O", "O", "O", "O", "Ga", "Ga", "Ga", "Sc", "Sc", "Sc", "Sc", "Sc", "Sc", "Sc", "Sc", "Sc", "Sc", "La", "La", "La", "La", "La", "La", "La", "La", "La", "La", "La", "La", "La"], "cell": [[5.677, 0.0, 0.0], [0.0, 5.677, 0.0], [0.055757, -0.050342, 48.28384]], "positions": [[1.218338, 1.608722, 47.83461], [1.065874, 1.750864, 7.618585], [1.069254, 1.75092, 15.686274], [3.904374, 1.087636, 8.518613], [3.913813, 1.093348, 16.61042], [1.718706, 4.445725, 47.835308], [1.772626, 4.589364, 7.618585], [1.774416, 4.589552, 15.685269], [4.611126, 3.926136, 8.518613], [4.627126, 3.919783, 16.588319], [0.650381, 0.174783, 2.050858], [0.648009, 0.172712, 10.085749], [0.649755, 0.193037, 18.164817], [2.177913, 3.013557, 2.053433], [2.190491, 3.011212, 10.085749], [2.184527, 2.994133, 18.142832], [1.065358, 1.752455, 4.504803], [1.065874, 1.750864, 12.552913], [1.12148, 1.705943, 20.69085], [3.900359, 1.092394, 3.588825], [3.904374, 1.087636, 11.652884], [3.871757, 1.045208, 19.791685], [1.76961, 4.592594, 4.502912], [1.772626, 4.589364, 12.552913], [1.720642, 4.540792, 20.596994], [4.610116, 3.929837, 3.589388], [4.611126, 3.926136, 11.652884], [4.598436, 3.920936, 19.745006], [5.024392, 5.50653, 6.059764], [5.028991, 5.504288, 14.120048], [3.488638, 2.668504, 6.059685], [3.486509, 2.665788, 14.120048], [3.439674, 2.67095, 22.170758], [0.015233, 0.005193, 0.026854], [5.677, 0.0, 8.068599], [5.681469, 0.00316, 16.144695], [2.8385, 2.8385, 8.068599], [2.83921, 2.841227, 16.137887], [5.678234, 0.006936, 4.048241], [5.677, 0.0, 12.102899], [5.686129, -0.011873, 20.20659], [2.830536, 2.845634, 4.049242], [2.8385, 2.8385, 12.102899], [2.82138, 2.845975, 20.162426], [2.88306, 5.492139, 2.032206], [2.883996, 5.475438, 10.085749], [2.880119, 5.4879, 18.181672], [5.620731, 2.653494, 2.029431], [5.631504, 2.636938, 10.085749], [5.628724, 2.642913, 18.15605], [2.789834, 0.206075, 6.062653], [2.793004, 0.201562, 14.120048], [0.045483, 3.044416, 6.062871], [0.045496, 3.040062, 14.120048], [0.061785, 3.032871, 22.232258], [1.130189, 1.639214, 23.787329], [1.207744, 1.571602, 31.85492], [1.224743, 1.557424, 39.877203], [4.065335, 1.174949, 24.572074], [4.123753, 1.169161, 32.604919], [4.140538, 1.154018, 40.622131], [3.895552, 1.06336, 0.430256], [1.598535, 4.522291, 23.847426], [1.596137, 4.469114, 31.8456], [1.613051, 4.452823, 39.86924], [4.478783, 4.096692, 24.582719], [4.512147, 4.066673, 32.5956], [4.527249, 4.052085, 40.613638], [4.60824, 3.902721, 0.430009], [0.508908, 0.149489, 26.12918], [0.535739, 0.109179, 34.175398], [0.553448, 0.091689, 42.183243], [2.330747, 2.959483, 26.180627], [2.347407, 2.963032, 34.224859], [2.364333, 2.947274, 42.243937], [1.161414, 1.680356, 28.600294], [1.176889, 1.6658, 36.62981], [1.214814, 1.633361, 44.634016], [4.000586, 1.132841, 27.813722], [4.017555, 1.114985, 35.837097], [4.048893, 1.117458, 43.838547], [1.703177, 4.526602, 28.59753], [1.719491, 4.507801, 36.642713], [1.722436, 4.479791, 44.646272], [4.541817, 3.974975, 27.812193], [4.560157, 3.956984, 35.85], [4.565974, 3.952255, 43.83992], [5.161236, 5.537376, 22.239166], [5.184978, 5.528021, 30.27149], [5.201307, 5.513605, 38.304412], [5.18351, 5.476289, 46.286485], [3.37039, 2.67925, 30.222457], [3.389639, 2.659753, 38.254951], [3.432803, 2.637804, 46.296192], [5.656323, -0.007547, 24.178043], [5.698445, -0.019363, 32.22526], [5.715127, -0.034576, 40.244854], [2.852506, 2.856262, 24.179963], [2.859945, 2.819137, 32.22526], [2.877119, 2.804076, 40.248933], [2.809594, 2.844312, 0.032028], [5.686277, -0.008353, 28.205712], [5.707023, -0.027108, 36.239905], [5.721696, -0.04304, 44.234653], [2.850819, 2.82602, 28.20394], [2.868523, 2.811392, 36.239905], [2.893588, 2.803145, 44.258323], [2.891739, 5.469557, 26.183373], [2.917649, 5.453562, 34.202744], [2.935113, 5.439721, 42.217398], [5.640796, 2.611737, 26.150997], [5.661376, 2.595462, 34.196455], [5.681046, 2.582578, 42.205257], [2.786321, 0.209328, 22.228962], [2.800348, 0.18508, 30.24464], [2.819398, 0.169223, 38.277066], [2.831118, 0.185972, 46.265821], [0.057092, 3.042097, 30.250991], [0.07567, 3.027323, 38.283355], [0.107489, 3.024058, 46.26147]]}}, "run_times": ["r²SCAN relaxation of a strained layer in the DFT code, 4 runs (20 atoms): 52 to 67 s each on 16 vCPUs (AMD EPYC).", "r²SCAN bands and permittivity of a strained layer in the DFT code, 2 runs (20 atoms): 57 to 166 s each on 16 vCPUs (AMD EPYC, Intel Xeon).", "r²SCAN, HSE06, dielectric-dependent hybrid and spin–orbit levels of a strained layer in the DFT code, 2 runs (20 atoms): 127 to 189 s each on 16 vCPUs (AMD EPYC).", "r²SCAN relaxation of the superlattice (120 atoms): 227 s on 16 vCPUs (AMD EPYC)."]}